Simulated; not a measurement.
{"material": "amorphous SiO₂/largely crystalline HfO₂ with an oxide layer of 75% Mo and 25% Pb", "family": "dipole layers between amorphous silica and largely crystalline hafnia", "design": {"dopant": "Mo", "codopant": "Pb", "share": 25}, "added_cations_1e14_per_cm2": {"Mo": 5.44, "Pb": 1.81}, "method": "Learned potentials made this structure. NEP89 quenched the two films, and PET-MAD relaxed them, and then, with every mass set to 25 u, melted the middle of the stack at 5000 K, held it at 3200 K for 4.5 ps, cooled it to 1400 K in 9 ps and then to 100 K, and relaxed it. r²SCAN at 500 eV (PAW, Γ point, dipole correction) then relaxed it for up to 12 steps, towards 0.12 eV/Å. Atoms tagged 0 stayed where the potentials put them, and those tagged 2 moved as one body. The undoped stacks' and crystalline oxides' values were calculated beforehand in the DFT code, with the same PAW files. A threshold shift is the vacuum step of a blank, which is the same stack with a layer of HfO₂, less this stack's.", "check_against_measurements": "This method missed its check: for six elements, differences between mean shifts were 0.32 V off, where 0.25 was allowed and predicting no change gives 0.44. That supports a large change's direction, and not its size. The other quantities are unchecked. No measured shift was compared for Mo. No measured shift was compared for Pb.", "limits": "There is no silicon channel, gate metal or fixed charge, and the layer was put at the interface by hand. The potentials have no explicit long-range electrostatics. PET-MAD's energies favour large dipoles more than r²SCAN's do, so it probably exaggerates differences between layers. The slab's free faces can set its gap. The melt's height is fixed by an assumed volume for each oxide, which the added thickness mostly repeats.", "note": "This is one small glass. Its step scatters from glass to glass by 0.6 to 1.2 V, depending on the layer, so only the mean of many is a prediction. A state's shares are as the DFT code divides it among the atoms, and another division would give other shares.", "zero_of_the_shifts": "The blank only adds HfO₂ to HfO₂, which should shift nothing, yet its vacuum step lies 0.26 ± 0.05 V from that of the stack with no layer, for an unknown cause. So the zero of these shifts is unsure by about that much, and those from the blank were mostly more negative than the measured ones.", "threshold_shift_of_all_cells_V": {"mean": -0.467, "standard_error": 0.072, "cells": 124, "mean_from_the_stack_with_no_layer": -0.209}, "r2SCAN": {"vacuum_step_hafnia_less_silica_eV": -0.953, "slab_gap_eV": 2.456, "highest_filled_state_shares": {"O": 0.94, "Si": 0.0, "Hf": 0.05, "Mo": 0.0, "Pb": 0.0}, "lowest_empty_state_shares": {"O": 0.35, "Si": 0.0, "Hf": 0.05, "Mo": 0.6, "Pb": 0.0}, "threshold_shift_V": -0.101, "largest_force_left_eV_per_angstrom": 0.099, "dopants": {"Mo": {"effective_coordination_number": 4.05, "oxygen_bond_angstrom": 1.798, "share_of_its_oxygens_on_Si": 0.15, "share_of_its_oxygens_on_Hf": 0.38}, "Pb": {"effective_coordination_number": 4.25, "oxygen_bond_angstrom": 2.485, "share_of_its_oxygens_on_Si": 0.22, "share_of_its_oxygens_on_Hf": 0.33}}, "Si_O_Si_bridges": 46, "oxygens_on_one_Si": 4, "O_O_bonds": 0}, "structure_from_the_learned_potentials": {"cell_angstrom": [10.5, 10.5, 31.0], "elements": "O Si O O O Si Si Si Si O O Si O O Si O O Si O O O Si O O O O O Si Si Si O O O O O Si O Si O Si O O O Si Si O O O Si Si O O Si O Si O O O O O O Si O O Si O O O O O O Si Hf O O Hf O Hf O Hf O O Hf O Hf O O O O O Hf Hf Hf O O Hf O O O Hf O Hf O Hf O O O O Hf Hf Hf Hf O Hf O O O Hf O O O O O Hf O Hf O O O O Hf O O O O Hf O O O O O Hf O O O O Mo O O O O O O O O Mo O O Mo O Pb O Mo O O Mo O Mo Pb O O O", "tags": "0001011010000111101011011110001101000101110000011001111010000110010101112222112111222211111122212211222211112211122221122121221111122111212222111111111111111111111111111111", "positions_angstrom": [[9.705, 2.914, 5.511], [5.353, 4.503, 6.922], [2.316, 9.972, 6.036], [5.912, 3.771, 10.861], [0.91, 6.389, 7.851], [9.34, 6.378, 12.175], [6.391, 0.502, 11.557], [0.956, 6.766, 6.252], [1.818, 7.231, 11.808], [6.154, 0.969, 8.117], [7.594, 1.298, 5.949], [10.492, 2.656, 8.661], [0.578, 3.699, 7.566], [7.873, 8.582, 10.474], [4.726, 2.667, 11.119], [1.647, 7.36, 10.198], [1.321, 10.182, 10.853], [9.18, 1.547, 6.287], [5.604, 10.253, 10.323], [6.654, 5.392, 6.542], [1.019, 3.978, 12.412], [0.458, 10.476, 12.24], [1.204, 1.643, 9.039], [10.055, 4.729, 17.924], [8.225, 7.421, 12.78], [5.327, 1.571, 12.158], [9.17, 4.964, 12.924], [7.882, 5.614, 7.548], [3.874, 9.891, 6.572], [2.011, 6.292, 9.037], [0.349, 6.898, 12.432], [6.44, 6.279, 10.205], [5.508, 2.968, 6.405], [2.76, 5.889, 12.102], [10.183, 0.298, 5.938], [0.75, 9.684, 6.501], [4.953, 0.424, 5.869], [7.825, 7.104, 9.842], [9.308, 1.839, 7.886], [2.26, 4.469, 11.48], [9.59, 0.309, 9.837], [3.409, 3.377, 11.682], [0.666, 5.363, 5.429], [6.073, 1.426, 6.551], [3.725, 6.947, 6.734], [9.153, 5.271, 6.703], [5.13, 4.514, 8.543], [2.004, 4.838, 9.875], [10.407, 4.141, 13.587], [10.303, 4.247, 6.244], [4.221, 5.457, 6.277], [9.7, 2.986, 10.058], [0.668, 0.135, 9.438], [9.695, 9.444, 12.31], [6.294, 4.744, 9.65], [3.804, 10.355, 8.136], [10.2, 1.42, 12.065], [2.442, 7.147, 5.798], [4.506, 8.368, 6.497], [0.769, 9.697, 8.134], [0.193, 8.203, 6.035], [8.223, 8.886, 12.054], [7.021, 9.866, 12.538], [7.91, 7.113, 8.198], [4.909, 0.551, 9.086], [2.641, 8.38, 12.481], [7.689, 4.542, 8.769], [4.304, 1.906, 9.747], [3.37, 6.848, 8.331], [1.347, 10.405, 13.556], [9.054, 6.296, 10.569], [9.213, 1.589, 10.784], [0.94, 6.591, 25.133], [0.931, 2.589, 23.564], [0.939, 5.114, 23.749], [4.438, 1.337, 25.145], [9.536, 9.392, 18.343], [8.179, 8.013, 17.98], [2.689, 5.441, 25.565], [0.88, 2.338, 21.429], [2.674, 10.142, 15.91], [5.794, 4.507, 17.62], [6.187, 4.0, 24.039], [6.189, 0.189, 25.571], [0.936, 1.334, 25.144], [7.935, 10.368, 23.75], [5.982, 1.298, 21.416], [2.683, 3.722, 21.93], [2.723, 6.433, 21.785], [0.464, 4.967, 14.908], [6.189, 5.363, 19.451], [4.519, 2.692, 21.49], [7.938, 6.59, 25.135], [4.434, 7.838, 23.557], [0.938, 10.369, 23.743], [9.762, 4.999, 20.132], [2.686, 2.631, 25.519], [7.933, 2.59, 23.559], [7.701, 8.895, 19.937], [6.212, 10.25, 20.223], [6.19, 7.88, 25.512], [7.937, 1.339, 25.143], [4.438, 10.365, 23.756], [2.688, 3.999, 24.043], [1.015, 3.7, 19.978], [4.372, 9.2, 20.019], [2.993, 1.228, 21.159], [4.085, 6.469, 19.615], [6.187, 9.252, 24.04], [9.687, 9.255, 24.029], [9.561, 10.285, 20.106], [2.654, 5.059, 20.31], [9.699, 3.766, 21.831], [4.438, 6.585, 25.14], [2.681, 7.883, 25.51], [9.68, 2.635, 25.521], [7.933, 7.84, 23.55], [0.965, 7.583, 21.437], [9.675, 6.423, 21.684], [9.689, 5.445, 25.563], [4.437, 5.114, 23.75], [7.927, 0.962, 19.9], [9.688, 7.886, 25.5], [4.407, 7.667, 21.414], [4.434, 2.586, 23.56], [2.686, 9.251, 24.035], [2.68, 8.994, 21.904], [0.98, 6.21, 19.917], [7.842, 3.99, 19.942], [6.154, 8.966, 21.929], [7.951, 7.513, 21.424], [9.689, 0.191, 25.561], [6.188, 5.439, 25.563], [9.712, 8.98, 21.723], [4.426, 9.748, 13.779], [7.888, 2.499, 21.36], [2.683, 0.188, 25.564], [6.188, 6.485, 21.231], [7.937, 5.118, 23.747], [0.94, 7.84, 23.546], [6.184, 2.631, 25.514], [9.686, 4.002, 24.044], [6.216, 3.722, 21.992], [9.62, 1.325, 21.656], [8.188, 4.186, 15.717], [0.86, 0.794, 20.024], [6.36, 4.564, 15.902], [7.29, 2.235, 16.984], [5.436, 3.539, 14.926], [10.062, 2.057, 16.943], [6.295, 7.049, 18.264], [1.582, 6.357, 17.101], [5.717, 0.404, 18.354], [7.068, 9.225, 16.78], [4.464, 3.992, 19.965], [6.555, 0.514, 16.742], [5.315, 0.723, 15.657], [8.223, 0.68, 15.348], [2.509, 10.236, 20.041], [8.372, 6.468, 19.511], [4.268, 7.828, 17.673], [3.151, 7.673, 14.946], [8.867, 2.276, 15.789], [6.009, 6.184, 15.328], [9.361, 7.03, 16.584], [2.828, 9.407, 14.388], [9.827, 2.777, 14.237], [0.093, 5.725, 16.59], [4.765, 7.31, 13.375], [7.642, 1.452, 11.082], [1.318, 8.847, 19.828], [2.99, 0.147, 18.493]]}, "structure_after_r2SCAN": {"cell_angstrom": [10.5, 10.5, 31.0], "elements": "O Si O O O Si Si Si Si O O Si O O Si O O Si O O O Si O O O O O Si Si Si O O O O O Si O Si O Si O O O Si Si O O O Si Si O O Si O Si O O O O O O Si O O Si O O O O O O Si Hf O O Hf O Hf O Hf O O Hf O Hf O O O O O Hf Hf Hf O O Hf O O O Hf O Hf O Hf O O O O Hf Hf Hf Hf O Hf O O O Hf O O O O O Hf O Hf O O O O Hf O O O O Hf O O O O O Hf O O O O Mo O O O O O O O O Mo O O Mo O Pb O Mo O O Mo O Mo Pb O O O", "tags": "0001011010000111101011011110001101000101110000011001111010000110010101112222112111222211111122212211222211112211122221122121221111122111212222111111111111111111111111111111", "positions_angstrom": [[9.705, 2.914, 5.511], [5.353, 4.503, 6.922], [2.316, 9.972, 6.036], [5.944, 3.783, 10.856], [0.91, 6.389, 7.851], [9.344, 6.357, 12.117], [6.401, 0.503, 11.554], [0.956, 6.766, 6.252], [1.822, 7.248, 11.796], [6.154, 0.969, 8.117], [7.594, 1.298, 5.949], [10.492, 2.656, 8.661], [0.578, 3.699, 7.566], [7.911, 8.596, 10.464], [4.761, 2.682, 11.109], [1.67, 7.384, 10.186], [1.332, 10.22, 10.861], [9.18, 1.547, 6.287], [5.603, 10.248, 10.325], [6.654, 5.392, 6.542], [1.101, 4.049, 12.436], [0.472, 10.52, 12.25], [1.204, 1.643, 9.039], [9.958, 5.335, 17.756], [8.255, 7.417, 12.741], [5.366, 1.6, 12.147], [9.198, 4.93, 12.847], [7.882, 5.614, 7.548], [3.874, 9.891, 6.572], [2.011, 6.292, 9.037], [0.351, 6.868, 12.371], [6.438, 6.297, 10.198], [5.508, 2.968, 6.405], [2.824, 5.948, 12.067], [10.183, 0.298, 5.938], [0.75, 9.684, 6.501], [4.953, 0.424, 5.869], [7.824, 7.121, 9.83], [9.308, 1.839, 7.886], [2.32, 4.515, 11.478], [9.604, 0.326, 9.852], [3.459, 3.417, 11.669], [0.666, 5.363, 5.429], [6.073, 1.426, 6.551], [3.725, 6.947, 6.734], [9.153, 5.271, 6.703], [5.13, 4.514, 8.543], [2.02, 4.853, 9.876], [10.51, 4.316, 13.605], [10.303, 4.247, 6.244], [4.221, 5.457, 6.277], [9.71, 2.997, 10.056], [0.674, 0.139, 9.439], [9.741, 9.448, 12.336], [6.3, 4.756, 9.642], [3.804, 10.355, 8.136], [10.171, 1.446, 12.099], [2.442, 7.147, 5.798], [4.506, 8.368, 6.497], [0.769, 9.697, 8.134], [0.193, 8.203, 6.035], [8.271, 8.896, 12.042], [7.067, 9.872, 12.526], [7.91, 7.113, 8.198], [4.909, 0.551, 9.086], [2.547, 8.414, 12.532], [7.689, 4.542, 8.769], [4.317, 1.911, 9.748], [3.37, 6.848, 8.331], [1.406, 10.509, 13.541], [9.052, 6.286, 10.521], [9.215, 1.609, 10.793], [0.762, 7.29, 24.866], [0.754, 3.288, 23.298], [0.762, 5.813, 23.482], [4.26, 2.036, 24.878], [9.31, 10.018, 18.016], [8.006, 8.579, 17.695], [2.512, 6.139, 25.298], [0.695, 3.011, 21.176], [2.979, 10.392, 15.722], [5.879, 5.06, 17.401], [6.01, 4.699, 23.772], [6.012, 0.888, 25.304], [0.759, 2.033, 24.878], [7.758, 11.066, 23.484], [5.774, 1.996, 21.052], [2.52, 4.429, 21.67], [2.54, 7.146, 21.542], [0.477, 5.367, 14.784], [5.992, 6.03, 19.228], [4.338, 3.389, 21.225], [7.761, 7.289, 24.868], [4.257, 8.537, 23.29], [0.76, 11.068, 23.476], [9.594, 5.676, 19.913], [2.509, 3.33, 25.252], [7.756, 3.289, 23.292], [7.511, 9.544, 19.628], [6.045, 10.915, 19.904], [6.013, 8.579, 25.246], [7.76, 2.038, 24.876], [4.261, 11.064, 23.489], [2.51, 4.698, 23.776], [0.847, 4.388, 19.754], [4.177, 9.909, 19.794], [2.78, 1.921, 20.93], [3.924, 7.153, 19.41], [6.01, 9.951, 23.774], [9.509, 9.954, 23.762], [9.399, 10.963, 19.774], [2.475, 5.765, 20.073], [9.526, 4.445, 21.591], [4.261, 7.284, 24.873], [2.504, 8.582, 25.243], [9.503, 3.334, 25.254], [7.756, 8.539, 23.283], [0.78, 8.294, 21.172], [9.5, 7.121, 21.441], [9.511, 6.144, 25.296], [4.26, 5.813, 23.483], [7.747, 1.624, 19.607], [9.511, 8.584, 25.233], [4.239, 8.356, 21.158], [4.257, 3.285, 23.293], [2.509, 9.95, 23.768], [2.485, 9.703, 21.638], [0.807, 6.913, 19.672], [7.695, 4.66, 19.709], [5.998, 9.675, 21.65], [7.782, 8.218, 21.16], [9.512, 0.89, 25.294], [6.011, 6.138, 25.296], [9.53, 9.682, 21.426], [4.48, 9.93, 13.432], [7.702, 3.162, 21.084], [2.506, 0.887, 25.297], [6.029, 7.18, 20.99], [7.76, 5.816, 23.481], [0.763, 8.538, 23.28], [6.007, 3.33, 25.247], [9.508, 4.701, 23.777], [6.026, 4.416, 21.717], [9.422, 2.008, 21.367], [8.392, 4.563, 15.615], [0.682, 1.477, 19.782], [6.547, 4.971, 15.736], [7.172, 2.721, 16.683], [5.568, 4.051, 14.703], [9.933, 2.447, 17.21], [6.096, 7.668, 18.015], [1.351, 7.059, 16.828], [5.588, 0.863, 17.962], [6.868, 9.651, 16.375], [4.281, 4.675, 19.681], [6.479, 0.955, 16.374], [5.36, 1.216, 15.176], [8.327, 1.033, 15.374], [2.347, 10.928, 19.805], [8.21, 7.129, 19.255], [4.065, 8.53, 17.386], [3.455, 7.906, 14.924], [8.951, 2.636, 15.859], [6.358, 6.603, 15.121], [9.137, 7.509, 16.297], [2.984, 9.58, 14.218], [10.113, 2.972, 14.411], [-0.072, 6.265, 16.36], [4.93, 7.366, 13.304], [7.644, 1.452, 11.06], [1.126, 9.565, 19.546], [2.825, 0.897, 18.27]]}, "run_times": ["melt and quench of 2 cells with the learned potential PET-MAD, 64 runs (172 atoms): 2,298 to 9,386 s each on 4 vCPUs (AMD EPYC, Intel Xeon).", "r²SCAN relaxation, 128 runs (172 atoms): 112 to 1,208 s each on 16 vCPUs (AMD EPYC, Intel Xeon).", "HSE06 single point, 4 runs (172 atoms): 526 to 946 s each on 16 vCPUs (AMD EPYC, Intel Xeon)."]}